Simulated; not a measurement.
{"material": "amorphous Hf₂Y₂O₇ on Si", "family": "amorphous insulators on silicon, germanium and other cubic channels", "design": {"channel": "Si", "host": "Y", "guest": "Hf", "share": 0.5, "nitrogen": 0}, "what": "one cell of amorphous Hf₂Y₂O₇", "formula": "Hf18Y18O63", "method": "Quenched from the melt with the learned potential PET-MAD, which also gave the vibrations, and relaxed with its cell in r²SCAN (our DFT code). The gap with vibrations is from one snapshot, so its difference from the gap at rest is noisy. A gap is at Γ. It passes over one filled level for every 20 anions, and up to as many empty ones that are spread over fewer than ten atoms. The optical permittivity is from r²SCAN in VASP.", "check_against_measurements": {"summary": "This method failed its check, against internal photoemission from one group on 12 channels and photoemission from seven groups on silicon. Between channels, a change in the insulator's conduction edge over the channel's valence edge was 0.68 eV off (root mean square), where 0.5 was allowed and predicting no change gives 0.70. A change of insulator was 0.69 eV off for electrons, against 0.64, and 0.87 for holes, against 0.92. Without silica, both were about twice as far off as predicting no change. Against internal photoemission, the conduction edges of insulators other than silica lay 0.5 eV too low on silicon, on average, and 0.5 eV too high on germanium. Barriers for holes were 0.7 eV too high on average, and Al₂O₃'s and HfO₂'s on silicon 0.9 to 2.3 eV too high. Nine of the alloy channels weren't compared, SiGe among them. The channel's gap, which the barrier for electrons subtracts, is unchecked, as are the density, the permittivity and the bonds.", "properties": {}}, "caveats": ["By our own rule, a cell is partly crystallised if its cations' strongest Bragg peak is over half a perfect crystal's. Glassy ones have 0.15 to 0.4 of it, and some lie between.", "The hybrid's gaps of these glasses can miss those of real films by about 2 eV either way. Silica's is 9.9 eV against a measured 8.9 (Afanas'ev and Stesmans, 2000)."], "quench_ps": 13.8, "partly_crystallised": false, "density_g_cm3": 6.822, "optical_permittivity_zz": 3.797, "gap_ev": {"r2scan": 4.608, "hse06": 5.61, "dielectric_dependent_pbe0": 6.473, "dielectric_dependent_pbe0_with_vibrations": 6.36}, "cations": {"Hf": {"anions_around": 5.833, "median_bond_angstrom": 2.081}, "Y": {"anions_around": 6.667, "median_bond_angstrom": 2.303}}, "largest_force_left_ev_angstrom": 0.04, "structure_from_learned_potential": {"lattice_angstrom": [[11.274, 0.0, 0.0], [0.0, 11.274, 0.0], [0.0, 0.0, 11.274]], "sites_fractional": [["O", 0.9466, 0.5519, 0.0921], ["Y", 0.7272, 0.15, 0.9701], ["O", 0.1866, 0.6866, 0.2566], ["O", 0.3846, 0.1893, 0.2489], ["Y", 0.3738, 0.1456, 0.638], ["Y", 0.9136, 0.2599, 0.3664], ["O", 0.6784, 0.5169, 0.0928], ["Y", 0.6685, 0.4181, 0.4842], ["O", 0.6315, 0.991, 0.9294], ["O", 0.9231, 0.7509, 0.6612], ["Hf", 0.7481, 0.3659, 0.1448], ["O", 0.284, 0.8231, 0.5442], ["O", 0.4186, 0.4544, 0.0878], ["O", 0.4531, 0.8026, 0.9239], ["O", 0.9036, 0.2794, 0.1808], ["Hf", 0.0163, 0.9975, 0.47], ["Hf", 0.5485, 0.8156, 0.2398], ["Hf", 0.7217, 0.169, 0.6393], ["O", 0.6617, 0.9967, 0.6645], ["Hf", 0.2301, 0.2114, 0.8879], ["O", 0.1378, 0.6857, 0.766], ["O", 0.2382, 0.4438, 0.6372], ["Y", 0.7929, 0.8671, 0.9818], ["Hf", 0.1204, 0.3175, 0.5858], ["O", 0.809, 0.1913, 0.7973], ["O", 0.6573, 0.762, 0.0927], ["O", 0.7368, 0.5897, 0.5386], ["O", 0.8777, 0.0719, 0.5997], ["O", 0.8355, 0.3392, 0.9761], ["Y", 0.2195, 0.5195, 0.8382], ["Y", 0.534, 0.6184, 0.0156], ["O", 0.0727, 0.8328, 0.4352], ["Hf", 0.1071, 0.5499, 0.3693], ["O", 0.5296, 0.5285, 0.8406], ["O", 0.7181, 0.7588, 0.3256], ["O", 0.8484, 0.8925, 0.4706], ["O", 0.1839, 0.1787, 0.7129], ["O", 0.7145, 0.3658, 0.688], ["O", 0.0251, 0.4836, 0.8463], ["Y", 0.0264, 0.0576, 0.1224], ["Y", 0.6422, 0.6201, 0.7016], ["Hf", 0.2286, 0.1809, 0.3318], ["Hf", 0.3761, 0.4295, 0.5017], ["O", 0.8383, 0.0311, 0.0786], ["O", 0.3424, 0.1165, 0.9833], ["O", 0.7332, 0.2252, 0.4654], ["Y", 0.4494, 0.2679, 0.0757], ["O", 0.7694, 0.4253, 0.3112], ["Hf", 0.8041, 0.9202, 0.2903], ["Y", 0.3308, 0.923, 0.0249], ["O", 0.7133, 0.7959, 0.7957], ["O", 0.64, 0.9814, 0.274], ["O", 0.8837, 0.9612, 0.8223], ["O", 0.629, 0.2349, 0.1599], ["O", 0.505, 0.3451, 0.4092], ["O", 0.1838, 0.0165, 0.3565], ["O", 0.4471, 0.0505, 0.4799], ["Y", 0.9967, 0.1039, 0.7585], ["Hf", 0.5345, 0.3598, 0.7768], ["O", 0.8079, 0.5542, 0.7979], ["O", 0.2847, 0.2684, 0.4908], ["O", 0.5821, 0.2804, 0.9261], ["Hf", 0.1252, 0.7774, 0.6078], ["O", 0.4042, 0.9144, 0.1939], ["O", 0.1566, 0.4541, 0.2162], ["O", 0.2036, 0.3634, 0.9621], ["O", 0.9533, 0.6154, 0.3177], ["Hf", 0.448, 0.8818, 0.5511], ["Y", 0.0622, 0.7173, 0.1026], ["O", 0.0685, 0.9484, 0.6407], ["O", 0.2256, 0.6144, 0.0215], ["O", 0.548, 0.2176, 0.6559], ["O", 0.0703, 0.1757, 0.4733], ["O", 0.442, 0.6757, 0.182], ["Y", 0.8789, 0.6947, 0.4721], ["O", 0.0749, 0.6247, 0.5287], ["Hf", 0.5511, 0.8926, 0.8067], ["O", 0.5098, 0.479, 0.609], ["Y", 0.2649, 0.8435, 0.3321], ["O", 0.9271, 0.055, 0.3161], ["O", 0.3038, 0.5289, 0.3802], ["O", 0.0733, 0.1403, 0.9406], ["O", 0.1516, 0.9027, 0.0966], ["O", 0.8946, 0.82, 0.1712], ["Y", 0.7987, 0.6351, 0.1909], ["Hf", 0.8598, 0.3812, 0.8053], ["Y", 0.038, 0.3856, 0.0765], ["Hf", 0.9588, 0.6502, 0.8097], ["O", 0.1236, 0.2093, 0.1997], ["Hf", 0.8184, 0.9051, 0.6738], ["O", 0.9806, 0.3046, 0.6927], ["O", 0.4152, 0.975, 0.7172], ["O", 0.5326, 0.7743, 0.6584], ["O", 0.3695, 0.2976, 0.7936], ["O", 0.463, 0.8026, 0.3951], ["Hf", 0.3027, 0.5557, 0.1752], ["O", 0.9482, 0.7523, 0.9441], ["Y", 0.5513, 0.1562, 0.3461], ["O", 0.0415, 0.3965, 0.4427]]}, "structure_after_r2scan": {"lattice_angstrom": [[11.154, 0.059, 0.253], [0.059, 11.526, 0.242], [0.253, 0.242, 11.033]], "sites_fractional": [["O", 0.9563, 0.5745, 0.0469], ["Y", 0.7164, 0.1498, 0.9836], ["O", 0.1885, 0.6865, 0.2548], ["O", 0.3779, 0.1888, 0.2425], ["Y", 0.3807, 0.1415, 0.6398], ["Y", 0.9285, 0.2456, 0.3668], ["O", 0.6983, 0.5321, 0.0545], ["Y", 0.6695, 0.4238, 0.4769], ["O", 0.6261, 0.9928, 0.9378], ["O", 0.9171, 0.7393, 0.6675], ["Hf", 0.7259, 0.3826, 0.1411], ["O", 0.2714, 0.816, 0.5611], ["O", 0.4361, 0.4625, 0.0917], ["O", 0.4613, 0.8024, 0.9243], ["O", 0.8864, 0.338, 0.2056], ["Hf", 0.0174, 0.9894, 0.4685], ["Hf", 0.5479, 0.815, 0.2434], ["Hf", 0.7277, 0.1702, 0.6407], ["O", 0.6733, 0.0006, 0.6701], ["Hf", 0.2258, 0.2148, 0.8916], ["O", 0.1308, 0.6556, 0.771], ["O", 0.2359, 0.4365, 0.6283], ["Y", 0.7998, 0.8725, 0.9863], ["Hf", 0.1264, 0.3116, 0.584], ["O", 0.8061, 0.1903, 0.8022], ["O", 0.6606, 0.7647, 0.0947], ["O", 0.7435, 0.586, 0.5367], ["O", 0.8841, 0.0778, 0.5951], ["O", 0.8296, 0.3283, 0.9847], ["Y", 0.2385, 0.5045, 0.8396], ["Y", 0.5381, 0.6295, 0.0079], ["O", 0.0702, 0.8264, 0.4378], ["Hf", 0.1033, 0.542, 0.3643], ["O", 0.5254, 0.5312, 0.8325], ["O", 0.7207, 0.7652, 0.3257], ["O", 0.847, 0.8945, 0.4738], ["O", 0.1891, 0.1748, 0.7156], ["O", 0.7157, 0.3671, 0.6895], ["O", 0.0352, 0.4503, 0.8624], ["Y", 0.0315, 0.0491, 0.1256], ["Y", 0.6579, 0.6267, 0.7039], ["Hf", 0.2215, 0.1711, 0.3344], ["Hf", 0.3779, 0.4213, 0.4927], ["O", 0.8329, 0.0318, 0.0985], ["O", 0.3392, 0.119, 0.9786], ["O", 0.7463, 0.2393, 0.4637], ["Y", 0.4328, 0.2799, 0.0669], ["O", 0.7147, 0.4789, 0.2889], ["Hf", 0.8011, 0.9266, 0.2867], ["Y", 0.3435, 0.928, 0.0195], ["O", 0.7195, 0.7967, 0.8056], ["O", 0.6327, 0.9814, 0.2761], ["O", 0.8779, 0.9721, 0.8299], ["O", 0.6195, 0.2399, 0.1578], ["O", 0.5098, 0.3353, 0.405], ["O", 0.1782, 0.0074, 0.3404], ["O", 0.4363, 0.0425, 0.4806], ["Y", 0.997, 0.1035, 0.759], ["Hf", 0.5349, 0.367, 0.7688], ["O", 0.8166, 0.5438, 0.8033], ["O", 0.2894, 0.2613, 0.4859], ["O", 0.5763, 0.2816, 0.922], ["Hf", 0.1055, 0.7577, 0.6189], ["O", 0.4039, 0.9125, 0.1953], ["O", 0.1523, 0.4627, 0.2044], ["O", 0.2239, 0.3539, 0.9868], ["O", 0.9525, 0.6101, 0.3047], ["Hf", 0.4353, 0.8758, 0.5605], ["Y", 0.07, 0.7296, 0.0985], ["O", 0.0445, 0.9316, 0.6472], ["O", 0.2385, 0.6145, 0.0104], ["O", 0.55, 0.219, 0.6564], ["O", 0.0833, 0.1619, 0.4796], ["O", 0.4442, 0.6789, 0.1833], ["Y", 0.8799, 0.6993, 0.4658], ["O", 0.07, 0.6183, 0.5223], ["Hf", 0.5643, 0.8986, 0.8055], ["O", 0.5072, 0.4755, 0.5979], ["Y", 0.2629, 0.8329, 0.3392], ["O", 0.927, 0.055, 0.3175], ["O", 0.3021, 0.5184, 0.3691], ["O", 0.0641, 0.1502, 0.9471], ["O", 0.158, 0.9055, 0.0838], ["O", 0.9045, 0.8268, 0.1729], ["Y", 0.794, 0.6366, 0.1872], ["Hf", 0.8592, 0.3714, 0.808], ["Y", 0.0343, 0.3915, 0.073], ["Hf", 0.9627, 0.6227, 0.8567], ["O", 0.1006, 0.2108, 0.2152], ["Hf", 0.8346, 0.9028, 0.6795], ["O", 0.9803, 0.2977, 0.6911], ["O", 0.4146, 0.9718, 0.7246], ["O", 0.5467, 0.7819, 0.6567], ["O", 0.3621, 0.3158, 0.7943], ["O", 0.456, 0.7971, 0.403], ["Hf", 0.3074, 0.5594, 0.1705], ["O", 0.9614, 0.7727, 0.9344], ["Y", 0.5434, 0.1555, 0.3382], ["O", 0.045, 0.3851, 0.4393]]}, "run_times": ["r²SCAN and HSE06 on the channel's crystal in our DFT code (8 atoms): 26 s on 16 vCPUs (Intel Xeon).", "melt, quench and vibrations of the glass with PET-MAD, 6 runs (99 atoms): 831 to 927 s each on 4 vCPUs (Intel Xeon).", "r²SCAN relaxation of the glass in our DFT code, 6 runs (99 atoms): 112 to 301 s each on 16 vCPUs (AMD EPYC, Intel Xeon).", "levels of the glass in our DFT code, once with HSE06 and twice with dielectric-dependent PBE0, 6 runs (99 atoms): 342 to 863 s each on 16 vCPUs (AMD EPYC, Intel Xeon).", "melt and quench of the insulator on the channel with PET-MAD, 10 runs (214 atoms): 691 to 1,792 s each on 16 vCPUs (AMD EPYC, Intel Xeon).", "r²SCAN relaxation of the stack in our DFT code, 10 runs (214 atoms): 121 to 321 s each on 16 vCPUs (AMD EPYC, Intel Xeon)."]}